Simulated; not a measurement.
{"formula": "SiC", "space_group": "P3m1", "property": "refractive index and optical absorption", "method": {"name": "r²SCAN by independent particles, moved to HSE06's gap, without excitons, local fields, phonons or spin–orbit coupling", "program": "our DFT code", "known_error": "In our tests on 54 crystals with direct gaps over 1.2 eV, it missed the refractive index measured below the gap by 3% on average, while Abbe numbers were about a quarter too high, and absorption near the edge was often only half the measured."}, "notes": ["The onsets share the error of HSE06's gap. In our tests on 150 semiconductors to which it gave 1 to 4 eV, HSE06 missed the measured gap by 0.3 eV on average, and was up to about 1 eV too narrow in ionic ones.", "The remaining notes are on the crystal's structure and ground state.", "The gap in r²SCAN is typically 20 to 30% too narrow, by our tests."], "caution": "The crystal's structure or ground state is in some doubt; see the notes after the results.", "structure": {"cell": {"a": 3.079, "c": 90.638}, "sites": [["Si", "1a", 0, 0, 0], ["Si", "1a", 0, 0, 0.0556], ["Si", "1a", 0, 0, 0.1112], ["Si", "1a", 0, 0, 0.2222], ["Si", "1a", 0, 0, 0.2778], ["Si", "1a", 0, 0, 0.3889], ["Si", "1a", 0, 0, 0.4445], ["Si", "1a", 0, 0, 0.5556], ["Si", "1a", 0, 0, 0.6667], ["Si", "1a", 0, 0, 0.7223], ["Si", "1a", 0, 0, 0.8333], ["Si", "1a", 0, 0, 0.8889], ["Si", "1b", "1/3", "2/3", 0.0278], ["Si", "1b", "1/3", "2/3", 0.1389], ["Si", "1b", "1/3", "2/3", 0.1945], ["Si", "1b", "1/3", "2/3", 0.3056], ["Si", "1b", "1/3", "2/3", 0.3612], ["Si", "1b", "1/3", "2/3", 0.4722], ["Si", "1b", "1/3", "2/3", 0.5278], ["Si", "1b", "1/3", "2/3", 0.6111], ["Si", "1b", "1/3", "2/3", 0.6945], ["Si", "1b", "1/3", "2/3", 0.7778], ["Si", "1b", "1/3", "2/3", 0.8611], ["Si", "1b", "1/3", "2/3", 0.9445], ["Si", "1c", "2/3", "1/3", 0.0834], ["Si", "1c", "2/3", "1/3", 0.1667], ["Si", "1c", "2/3", "1/3", 0.25], ["Si", "1c", "2/3", "1/3", 0.3334], ["Si", "1c", "2/3", "1/3", 0.4167], ["Si", "1c", "2/3", "1/3", 0.5], ["Si", "1c", "2/3", "1/3", 0.5833], ["Si", "1c", "2/3", "1/3", 0.6389], ["Si", "1c", "2/3", "1/3", 0.75], ["Si", "1c", "2/3", "1/3", 0.8056], ["Si", "1c", "2/3", "1/3", 0.9167], ["Si", "1c", "2/3", "1/3", 0.9723], ["C", "1a", 0, 0, 0.0208], ["C", "1a", 0, 0, 0.0764], ["C", "1a", 0, 0, 0.132], ["C", "1a", 0, 0, 0.2431], ["C", "1a", 0, 0, 0.2987], ["C", "1a", 0, 0, 0.4097], ["C", "1a", 0, 0, 0.4653], ["C", "1a", 0, 0, 0.5764], ["C", "1a", 0, 0, 0.6875], ["C", "1a", 0, 0, 0.7431], ["C", "1a", 0, 0, 0.8542], ["C", "1a", 0, 0, 0.9098], ["C", "1b", "1/3", "2/3", 0.0487], ["C", "1b", "1/3", "2/3", 0.1597], ["C", "1b", "1/3", "2/3", 0.2153], ["C", "1b", "1/3", "2/3", 0.3264], ["C", "1b", "1/3", "2/3", 0.382], ["C", "1b", "1/3", "2/3", 0.4931], ["C", "1b", "1/3", "2/3", 0.5487], ["C", "1b", "1/3", "2/3", 0.632], ["C", "1b", "1/3", "2/3", 0.7154], ["C", "1b", "1/3", "2/3", 0.7987], ["C", "1b", "1/3", "2/3", 0.882], ["C", "1b", "1/3", "2/3", 0.9654], ["C", "1c", "2/3", "1/3", 0.1043], ["C", "1c", "2/3", "1/3", 0.1876], ["C", "1c", "2/3", "1/3", 0.2709], ["C", "1c", "2/3", "1/3", 0.3543], ["C", "1c", "2/3", "1/3", 0.4376], ["C", "1c", "2/3", "1/3", 0.5209], ["C", "1c", "2/3", "1/3", 0.6042], ["C", "1c", "2/3", "1/3", 0.6598], ["C", "1c", "2/3", "1/3", 0.7708], ["C", "1c", "2/3", "1/3", 0.8264], ["C", "1c", "2/3", "1/3", 0.9375], ["C", "1c", "2/3", "1/3", 0.9931]], "relaxed_in": "r²SCAN", "starting_structure": "a measured one from the Crystallography Open Database"}, "values": {"refractive_index_at_long_wavelengths": 2.5, "electronic_permittivity": 6.25, "refractive_index_at_589_nm": 2.57, "refractive_index_at_589_nm_by_polarisation": {"across c": 2.56, "along c": 2.6}, "birefringence_at_long_wavelengths": 0.034, "birefringence_at_589_nm": 0.041, "abbe_number": 31, "onset_of_direct_absorption_at_1_per_μm_eV": 4.57, "onset_above_band_gap_eV": 1.85, "onset_of_direct_absorption_at_10_per_μm_eV": 5.51, "direct_absorption_at_589_nm_per_μm": 0, "efficiency_of_an_ideal_solar_cell_0.5_μm_thick_by_direct_absorption_percent": 0.0}, "measured": ["Measured on SiC (3C, F-43m): electronic permittivity 6.52 (index squared extrapolated to zero photon energy, refractive index extrapolation).", "Measured on SiC (phase not stated): electronic permittivity 6.7 (approximate).", "Measured on SiC (phase not stated): refractive index 2.65 (powder).", "Measured on SiC (moissanite, P63mc): refractive index 2.616 (single crystal, at 755 nm, in the basal plane).", "Measured on SiC (moissanite, P63mc): refractive index 2.654 (single crystal, at 755 nm, along c).", "Measured on SiC (trigonal): refractive index 2.654 (293 K).", "Measured on SiC (6-layer polytype, P63mc): refractive index 2.65 (at 589.3 nm, in the basal plane).", "Measured on SiC (carborundum): refractive index 2.69 (single crystal, at 589 nm, along c).", "Measured on SiC (phase not stated): refractive index 2.68 (average).", "Measured on SiC (6H, P63mc): refractive index 2.648 (at 589.5 nm, in the basal plane, 300 K).", "Measured on SiC (6H, P63mc): refractive index 2.59 (along c, 300 K, infrared).", "Measured on SiC (phase not stated): size of the birefringence 0.043 (visible).", "Measured on SiC (hexagonal (synthetic moissanite), P63mc): size of the birefringence 0.043 (single crystal, at 589 nm).", "Measured on SiC (α (4H or 6H)): size of the birefringence 0.043 (single crystal, at 589 nm)."], "ground_state": {"method": "r²SCAN", "program": "our DFT code", "energy_above_hull_meV_per_atom": 0, "magnetic_order": "none"}, "notes_on_the_results": {"notes": ["Every transition is moved up by 0.58 eV, which makes the least direct gap 3.93 eV, as in HSE06. The band gap in HSE06 is 2.72 eV, and without phonons nothing is absorbed between the two.", "The transition across r²SCAN's least direct gap, at M, is forbidden or nearly so: its Kane energy 2|p|²/m is under 0.01 eV. The first transition at that point whose mean Kane energy is 1 eV or more lies 0.76 eV higher.", "Direct absorption that is under 1 per μm, but can still matter in a thick piece, begins at the least direct gap of 3.93 eV.", "Some polarisation reaches 1 per μm at 4.52 eV, and at 4.65 eV all of them do, a spread of 0.12 eV. By axis, it is first reached at 4.65 eV across c and 4.52 eV along c.", "Up to 11 eV, the mean ε₂, smoothed, has peaks of 18 at 8.1 eV and 14 at 9.4 eV.", "Sunlight (AM1.5G) offers 3.8 mA/cm² above the band gap of 2.72 eV, of which a film 500 nm thick on a mirror, with no reflection at its front, absorbs 0.0 by direct transitions. With only the radiative loss of a perfect absorber with that gap, a film's efficiency would be 0.0%. With so indirect a gap a real film also absorbs with a phonon's help, as silicon does, and could be far more efficient.", "The remaining notes are on the crystal's structure and ground state.", "Another structure of this formula is level with the crystal within the error of its estimate. The estimate rests on a stored DFT result in VASP's r²SCAN, shifted by a fit to the scale of our DFT code's r²SCAN. Only the shift depends on a structure that a learned potential relaxed."]}, "run_times": {"this_property": ["Our DFT code, HSE06 single point with band energies (72 atoms, 49 k-points, bands at 3 k-points): 96 s on 32 vCPUs (AMD EPYC).", "Our DFT code, r²SCAN single point with independent-particle optics, 2 runs (72 atoms, 81 k-points): 45 s (1 k-point for the optics, 102 empty bands) and 55 min (177 empty bands) on 16 vCPUs (AMD EPYC).", "Together these used 16 vCPU-hours."]}}